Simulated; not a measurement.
{"material": "amorphous Y₀.₉Ge₀.₁O₁.₅₅ on SiGe₃", "family": "amorphous insulators on silicon, germanium and other cubic channels", "design": {"channel": "SiGe3", "host": "Y", "guest": "Ge", "share": 0.1, "nitrogen": 0}, "what": "band alignment of amorphous Y₀.₉Ge₀.₁O₁.₅₅ and SiGe₃(001), as the mean of 10 stacks", "method": "A stack is periodic, with two abrupt interfaces on SiGe₃(001), and has no native oxide, interlayer, hydrogen or fixed charge. The insulator has just enough extra anions to take the electrons of the faces' cut bonds. The channel is an unstrained, ordered cell of eight atoms, and not a random alloy. The insulator was melted and quenched between the faces by the learned potential PET-MAD, with every mass set to 25 u, under restraints that keep the channel whole, its back bonds free of anions, the anions apart and the film unpolarised. Then r²SCAN relaxed it for up to about eight steps at one k-point, with the channel's inner planes held, and lined up the two sides by the potentials at their atoms. The insulator's edges are medians over 6 cells of the glass alone, which PET-MAD quenched and r²SCAN relaxed. They are from PBE0 with 1/ε∞ of exact exchange, in one snapshot of PET-MAD's zero-point and 300 K vibrations. The channel's edges are HSE06's at r²SCAN's lattice, with the valence edge raised as spin–orbit coupling raises r²SCAN's. The code is our DFT code, but for the channel's lattice and spin–orbit shift and the glass's ε∞, which are VASP's. The optical permittivity is from r²SCAN in VASP.", "check_against_measurements": {"summary": "This method failed its check, against internal photoemission from one group on 12 channels and photoemission from seven groups on silicon. Between channels, a change in the insulator's conduction edge over the channel's valence edge was 0.68 eV off (root mean square), where 0.5 was allowed and predicting no change gives 0.70. A change of insulator was 0.69 eV off for electrons, against 0.64, and 0.87 for holes, against 0.92. Without silica, both were about twice as far off as predicting no change. Against internal photoemission, the conduction edges of insulators other than silica lay 0.5 eV too low on silicon, on average, and 0.5 eV too high on germanium. Barriers for holes were 0.7 eV too high on average, and Al₂O₃'s and HfO₂'s on silicon 0.9 to 2.3 eV too high. Nine of the alloy channels weren't compared, SiGe among them. The channel's gap, which the barrier for electrons subtracts, is unchecked, as are the density, the permittivity and the bonds.", "properties": {}}, "caveats": ["The potential feels no long-range field, and it sets where the ions near the interface end up, and so the interface's dipole. Melting eight pairs again in r²SCAN moved their mean barriers by up to 0.7 eV, and the standard errors leave that out.", "A stack has a gap if r²SCAN gives it over 0.3 eV at its one k-point. The others are averaged in, and the mean is unsound if they are the majority.", "By our own rule, a cell is partly crystallised if its cations' strongest Bragg peak is over half a perfect crystal's. Glassy ones have 0.15 to 0.4 of it, and some lie between.", "The hybrid's gaps of these glasses can miss those of real films by about 2 eV either way. Silica's is 9.9 eV against a measured 8.9 (Afanas'ev and Stesmans, 2000)."], "percent_of_stacks_with_a_gap": 100.0, "channel_gap_ev": 0.817, "values": {"electron_barrier_ev": 1.948, "hole_barrier_ev": 2.901, "insulator_gap_ev": 5.667, "density_g_cm3": 4.911, "optical_permittivity": 3.689}, "standard_errors_of_sampling": {"electron_barrier_ev": 0.093, "hole_barrier_ev": 0.102, "insulator_gap_ev": 0.062, "density_g_cm3": 0.02, "optical_permittivity": 0.014}, "standard_deviation_between_stacks_ev": 0.276, "with_the_glass_edges_from": {"r2scan": {"electron_barrier_ev": 1.405, "hole_barrier_ev": 1.768}, "hse06": {"electron_barrier_ev": 1.68, "hole_barrier_ev": 2.497}, "dielectric_dependent_pbe0_at_rest": {"electron_barrier_ev": 2.087, "hole_barrier_ev": 3.018}}, "partly_crystallised_but_counted_with_the_rest": {"stacks": "0 of 10", "cells_of_the_glass": "0 of 6"}, "definitions": "The barrier for holes is the channel's valence edge less the insulator's, and that for electrons is the insulator's conduction edge less the channel's. By our own rule, the glass's valence edge passes over one filled level for every 20 anions, which in oxides usually puts it 0.2 to 0.7 eV under the highest, and with nitrogen can put it further. Its conduction edge passes over up to as many empty levels that are spread over fewer than ten atoms.", "run_times": ["r²SCAN and HSE06 on the channel's crystal in our DFT code (8 atoms): 227 s on 16 vCPUs (AMD EPYC).", "melt, quench and vibrations of the glass with PET-MAD, 6 runs (102 atoms): 1,871 to 2,414 s each on 4 vCPUs (AMD EPYC).", "r²SCAN relaxation of the glass in our DFT code, 6 runs (102 atoms): 98 to 624 s each on 16 vCPUs (AMD EPYC, Intel Xeon).", "levels of the glass in our DFT code, once with HSE06 and twice with dielectric-dependent PBE0, 6 runs (102 atoms): 243 to 531 s each on 16 vCPUs (AMD EPYC, Intel Xeon).", "melt and quench of the insulator on the channel with PET-MAD, 10 runs (224 atoms): 868 to 2,345 s each on 16 vCPUs (AMD EPYC).", "r²SCAN relaxation of the stack in our DFT code, 10 runs (224 atoms): 247 to 515 s each on 16 vCPUs (AMD EPYC, Intel Xeon)."]}